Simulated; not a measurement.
{"material": "Si₀.₄₀₆₂₅Ge₀.₅₉₃₇₅/Si₀.₉₀₆₂₅Sn₀.₀₉₃₇₅ on Si₀.₅Ge₀.₅(001)", "family": "junctions of silicon, germanium and tin", "design": {"substrate": "Si0.5Ge0.5", "face": "001", "first": "Si0.40625Ge0.59375", "second": "Si0.90625Sn0.09375"}, "junction": "Si₀.₄₀₆₂₅Ge₀.₅₉₃₇₅/Si₀.₉₀₆₂₅Sn₀.₀₉₃₇₅ on Si₀.₅Ge₀.₅(001)", "substrate": "Si0.5Ge0.5", "face": "001", "method": "VASP 6.6.1. Each layer is strained to the substrate's lattice and relaxed in r²SCAN+rVV10. Its band edges are HSE06's, plus the shift that spin–orbit coupling gives the valence edge in r²SCAN. A superlattice of the two, relaxed in r²SCAN, lines them up. An alloy's conduction edge is the centre of its lowest unfolded valley. In both layers, high levels have a lower weight in that centre, which falls to nothing between 1.2 and 1.6 eV above the mean energy of the lower half of the valley's weight. In both layers, the small cell gives only each valley's mean over its equivalent points, which is split as the same strain splits it in the parent crystals, by their HSE06 runs. A parent with no gap, or with no run under this sign of strain, takes a similar crystal's splitting. In group IV, X keeps the small cell's own splitting. An alloy's valence edge comes from the centre of its cell's three top levels, split again by the standard three-band formula, with its parents' calculated splitting under this strain and the cell's own strength of spin–orbit coupling.", "check_against_measurements": {"summary": "Against 19 measured junctions on (001), the barrier for holes missed by 0.10 eV on average, which passed narrowly. Most were measured by only one laboratory each, 17 have pure silicon as one side, and only three differ in tin, by up to 10%. The four barriers for electrons all join silicon to alloys with at most 35% germanium, so those in germanium-rich or tin alloys are unchecked, as are junctions of germanium with its tin alloys, the (110) face and the gaps.", "properties": {"barrier for holes": {"bar": "met", "least_change_taken_as_resolved": "0.2 eV"}, "barrier for electrons": {"bar": "missed, with only four measured junctions against the six needed, though those were 0.05 eV off on average", "least_change_taken_as_resolved": "0.2 eV"}}}, "limits": "The atoms are at rest and the interfaces abrupt. Each layer is taken as coherent and uniform, whether or not it could be grown so. This method's gaps are mostly too small, by up to about 0.3 eV in cubic III–V compounds, 0.5 in cubic II–VI ones and 0.9 in ZnO, so it can close a narrow gap that is really open. Against the centre of the top levels in cells of 256 atoms, in r²SCAN without spin–orbit coupling, an alloy's valence edge was mostly within 0.04 eV, but up to 0.12 too low in alloys of very unlike anions, whose highest, partly localised level lay up to 0.18 above it. The small cell also mixes the valleys, so the conduction edge can lie 0.3 eV or more above the cell's lowest level, and is then uncertain by about 0.1. The check against measurements was made without the lower weight of high levels or the parents' splitting of the valleys, so it doesn't test those steps.", "definition": "A barrier is the step in energy that a carrier meets in passing from the first layer into the second, as the mean of the superlattice's two interfaces. For electrons it is the second layer's conduction edge less the first's, and for holes the first layer's valence edge less the second's.", "barriers_eV": {"HSE06": {"electrons": -0.265, "holes": null}, "HSE06 with spin–orbit coupling": {"electrons": -0.265, "holes": null}}, "alignment_as_calculated": null, "first_layer": {"material": "Si0.40625Ge0.59375", "cell": "one special quasirandom structure of 32 atoms", "unstrained_a_by_Vegards_law_A": 5.561, "mean_strain_in_plane_percent": -0.36, "strain_along_growth_axis_percent": 0.03, "mean_tensile_stress_in_plane_GPa": -0.4, "mean_bond_lengths_A": {"Ge–Ge": 2.436, "Si–Ge": 2.393, "Si–Si": 2.361}, "band_gap_eV": {"HSE06": 1.003, "HSE06 with spin–orbit coupling": 0.936}, "HSE06_valleys_above_conduction_edge_eV": {"Δ": [0.0, 0.0, 0.06], "X": [0.15, 0.12, 0.11], "L": [0.34, 0.34, 0.34, 0.34], "Γ": [1.24]}, "splitting_of_top_two_valence_bands_from_its_parents_under_this_strain_eV": 0.032, "small_cells_own_highest_level_above_the_valence_edge_eV": 0.003, "structure_before_relaxing": {"cell_A": [[7.836, 0.0, 0.0], [0.0, 7.836, 0.0], [0.0, 0.0, 11.16]], "symbols": ["Si", "Si", "Ge", "Ge", "Ge", "Si", "Si", "Ge", "Ge", "Ge", "Ge", "Ge", "Ge", "Si", "Ge", "Ge", "Si", "Ge", "Si", "Ge", "Ge", "Si", "Ge", "Si", "Si", "Ge", "Ge", "Si", "Ge", "Ge", "Si", "Si"], "positions_A": [[0.0, 0.0, 0.697], [1.959, 0.0, 2.092], [1.959, 1.959, 3.487], [0.0, 1.959, 4.882], [0.0, 0.0, 6.277], [1.959, 0.0, 7.672], [1.959, 1.959, 9.067], [0.0, 1.959, 10.462], [0.0, 3.918, 0.697], [1.959, 3.918, 2.092], [1.959, 5.877, 3.487], [0.0, 5.877, 4.882], [0.0, 3.918, 6.277], [1.959, 3.918, 7.672], [1.959, 5.877, 9.067], [0.0, 5.877, 10.462], [3.918, 0.0, 0.697], [5.877, 0.0, 2.092], [5.877, 1.959, 3.487], [3.918, 1.959, 4.882], [3.918, 0.0, 6.277], [5.877, 0.0, 7.672], [5.877, 1.959, 9.067], [3.918, 1.959, 10.462], [3.918, 3.918, 0.697], [5.877, 3.918, 2.092], [5.877, 5.877, 3.487], [3.918, 5.877, 4.882], [3.918, 3.918, 6.277], [5.877, 3.918, 7.672], [5.877, 5.877, 9.067], [3.918, 5.877, 10.462]]}, "structure_after_relaxing": {"cell_A": [[7.836, 0.0, 0.0], [0.0, 7.836, 0.0], [0.0, 0.0, 11.125]], "symbols": ["Si", "Si", "Ge", "Ge", "Ge", "Si", "Si", "Ge", "Ge", "Ge", "Ge", "Ge", "Ge", "Si", "Ge", "Ge", "Si", "Ge", "Si", "Ge", "Ge", "Si", "Ge", "Si", "Si", "Ge", "Ge", "Si", "Ge", "Ge", "Si", "Si"], "positions_A": [[0.025, -0.0, 0.709], [1.971, -0.007, 2.03], [1.966, 1.925, 3.436], [-0.023, 1.95, 4.852], [-0.004, 0.004, 6.321], [1.975, 0.024, 7.676], [1.995, 1.955, 9.03], [0.035, 1.925, 10.417], [-0.005, 3.919, 0.684], [1.997, 3.927, 2.052], [1.994, 5.914, 3.459], [0.013, 5.885, 4.876], [0.027, 3.913, 6.292], [1.972, 3.893, 7.68], [1.989, 5.88, 9.034], [-0.023, 5.912, 10.423], [3.894, 0.004, 0.662], [5.867, 0.026, 2.053], [5.869, 1.953, 3.464], [3.94, 1.946, 4.856], [3.92, -0.024, 6.286], [5.86, -0.028, 7.682], [5.843, 1.926, 9.057], [3.887, 1.952, 10.439], [3.921, 3.915, 0.636], [5.837, 3.891, 2.076], [5.845, 5.882, 3.488], [3.907, 5.889, 4.878], [3.891, 3.939, 6.256], [5.865, 3.948, 7.687], [5.846, 5.911, 9.063], [3.937, 5.886, 10.444]]}}, "second_layer": {"material": "Si0.90625Sn0.09375", "cell": "one special quasirandom structure of 32 atoms", "unstrained_a_by_Vegards_law_A": 5.535, "mean_strain_in_plane_percent": 0.11, "strain_along_growth_axis_percent": -0.18, "mean_tensile_stress_in_plane_GPa": 0.3, "mean_bond_lengths_A": {"Si–Si": 2.37, "Si–Sn": 2.527, "Sn–Sn": 2.691}, "band_gap_eV": {"HSE06": 0.946, "HSE06 with spin–orbit coupling": 0.892}, "HSE06_valleys_above_conduction_edge_eV": {"Δ": [0.02, 0.02, 0.0], "X": [0.13, 0.15, 0.03], "L": [0.84, 0.84, 0.84, 0.84], "Γ": [1.87]}, "splitting_of_top_two_valence_bands_from_its_parents_under_this_strain_eV": 0.009, "small_cells_own_highest_level_above_the_valence_edge_eV": null, "structure_before_relaxing": {"cell_A": [[7.836, 0.0, 0.0], [0.0, 7.836, 0.0], [0.0, 0.0, 11.059]], "symbols": ["Si", "Si", "Si", "Si", "Si", "Si", "Si", "Si", "Si", "Si", "Si", "Si", "Si", "Si", "Si", "Si", "Si", "Si", "Si", "Si", "Si", "Si", "Sn", "Si", "Si", "Si", "Si", "Si", "Si", "Sn", "Si", "Sn"], "positions_A": [[0.0, 0.0, 0.691], [1.959, 0.0, 2.074], [1.959, 1.959, 3.456], [0.0, 1.959, 4.838], [0.0, 0.0, 6.221], [1.959, 0.0, 7.603], [1.959, 1.959, 8.985], [0.0, 1.959, 10.368], [0.0, 3.918, 0.691], [1.959, 3.918, 2.074], [1.959, 5.877, 3.456], [0.0, 5.877, 4.838], [0.0, 3.918, 6.221], [1.959, 3.918, 7.603], [1.959, 5.877, 8.985], [0.0, 5.877, 10.368], [3.918, 0.0, 0.691], [5.877, 0.0, 2.074], [5.877, 1.959, 3.456], [3.918, 1.959, 4.838], [3.918, 0.0, 6.221], [5.877, 0.0, 7.603], [5.877, 1.959, 8.985], [3.918, 1.959, 10.368], [3.918, 3.918, 0.691], [5.877, 3.918, 2.074], [5.877, 5.877, 3.456], [3.918, 5.877, 4.838], [3.918, 3.918, 6.221], [5.877, 3.918, 7.603], [5.877, 5.877, 8.985], [3.918, 5.877, 10.368]]}, "structure_after_relaxing": {"cell_A": [[7.836, 0.0, 0.0], [0.0, 7.836, 0.0], [0.0, 0.0, 11.05]], "symbols": ["Si", "Si", "Si", "Si", "Si", "Si", "Si", "Si", "Si", "Si", "Si", "Si", "Si", "Si", "Si", "Si", "Si", "Si", "Si", "Si", "Si", "Si", "Sn", "Si", "Si", "Si", "Si", "Si", "Si", "Sn", "Si", "Sn"], "positions_A": [[0.042, -0.009, 0.742], [1.942, -0.004, 2.128], [1.94, 1.938, 3.451], [0.02, 1.937, 4.801], [0.024, 0.001, 6.16], [1.94, 0.014, 7.571], [1.951, 1.955, 8.986], [0.132, 1.951, 10.485], [0.022, 3.94, 0.719], [1.941, 3.921, 2.128], [1.957, 5.895, 3.432], [0.036, 5.89, 4.782], [0.133, 3.908, 6.063], [1.935, 3.898, 7.564], [1.849, 5.875, 8.872], [0.033, 5.903, 10.377], [3.883, 0.091, 0.843], [5.897, 0.019, 2.103], [5.896, 1.959, 3.479], [3.896, 1.937, 4.806], [3.898, -0.023, 6.188], [5.9, -0.077, 7.469], [5.867, 1.852, 9.093], [3.772, 1.947, 10.497], [3.897, 3.832, 0.819], [5.895, 3.898, 2.101], [5.876, 5.875, 3.452], [3.879, 5.888, 4.784], [3.779, 3.926, 6.093], [5.892, 4.001, 7.472], [6.007, 6.001, 8.969], [3.904, 5.896, 10.374]]}}, "superlattice_before_relaxing": {"cell_A": [[7.836, 0.0, 0.0], [0.0, 7.836, 0.0], [0.0, 0.0, 33.263]], "symbols": ["Si", "Si", "Ge", "Ge", "Ge", "Si", "Si", "Ge", "Ge", "Ge", "Ge", "Ge", "Ge", "Si", "Ge", "Ge", "Si", "Ge", "Si", "Ge", "Ge", "Si", "Ge", "Si", "Si", "Ge", "Ge", "Si", "Ge", "Ge", "Si", "Si", "Si", "Si", "Ge", "Ge", "Ge", "Ge", "Ge", "Ge", "Si", "Ge", "Si", "Ge", "Si", "Ge", "Ge", "Si", "Si", "Si", "Si", "Si", "Si", "Si", "Si", "Si", "Si", "Si", "Si", "Si", "Si", "Si", "Si", "Si", "Si", "Si", "Si", "Si", "Si", "Si", "Sn", "Si", "Si", "Si", "Si", "Si", "Si", "Sn", "Si", "Sn", "Si", "Si", "Si", "Si", "Si", "Si", "Si", "Si", "Si", "Si", "Si", "Si", "Si", "Si", "Si", "Si"], "positions_A": [[0.025, 7.836, 0.709], [1.971, 7.829, 2.03], [1.966, 1.925, 3.436], [7.813, 1.95, 4.852], [7.832, 0.004, 6.321], [1.975, 0.024, 7.676], [1.995, 1.955, 9.03], [0.035, 1.925, 10.417], [7.831, 3.919, 0.684], [1.997, 3.927, 2.052], [1.994, 5.914, 3.459], [0.013, 5.885, 4.876], [0.027, 3.913, 6.292], [1.972, 3.893, 7.68], [1.989, 5.88, 9.034], [7.813, 5.912, 10.423], [3.894, 0.004, 0.662], [5.867, 0.026, 2.053], [5.869, 1.953, 3.464], [3.94, 1.946, 4.856], [3.92, 7.812, 6.286], [5.86, 7.809, 7.682], [5.843, 1.926, 9.057], [3.887, 1.952, 10.439], [3.921, 3.915, 0.636], [5.837, 3.891, 2.076], [5.845, 5.882, 3.488], [3.907, 5.889, 4.878], [3.891, 3.939, 6.256], [5.865, 3.948, 7.687], [5.846, 5.911, 9.063], [3.937, 5.886, 10.444], [0.025, 7.836, 11.834], [1.971, 7.829, 13.155], [1.966, 1.925, 14.561], [7.813, 1.95, 15.976], [7.831, 3.919, 11.808], [1.997, 3.927, 13.177], [1.994, 5.914, 14.584], [0.013, 5.885, 16.001], [3.894, 0.004, 11.787], [5.867, 0.026, 13.178], [5.869, 1.953, 14.589], [3.94, 1.946, 15.981], [3.921, 3.915, 11.761], [5.837, 3.891, 13.2], [5.845, 5.882, 14.613], [3.907, 5.889, 16.003], [0.042, 7.827, 17.429], [1.942, 7.833, 18.815], [1.94, 1.938, 20.138], [0.02, 1.937, 21.488], [0.024, 0.001, 22.847], [1.94, 0.014, 24.259], [1.951, 1.955, 25.674], [0.132, 1.951, 27.172], [0.022, 3.94, 17.406], [1.941, 3.921, 18.816], [1.957, 5.895, 20.119], [0.036, 5.89, 21.469], [0.133, 3.908, 22.751], [1.935, 3.898, 24.251], [1.849, 5.875, 25.559], [0.033, 5.903, 27.065], [3.883, 0.091, 17.531], [5.897, 0.019, 18.791], [5.896, 1.959, 20.166], [3.896, 1.937, 21.493], [3.898, 7.813, 22.875], [5.9, 7.759, 24.156], [5.867, 1.852, 25.78], [3.772, 1.947, 27.184], [3.897, 3.832, 17.507], [5.895, 3.898, 18.788], [5.876, 5.875, 20.14], [3.879, 5.888, 21.471], [3.779, 3.926, 22.78], [5.892, 4.001, 24.159], [6.007, 6.001, 25.657], [3.904, 5.896, 27.061], [0.042, 7.827, 28.479], [1.942, 7.833, 29.865], [1.94, 1.938, 31.188], [0.02, 1.937, 32.538], [0.022, 3.94, 28.456], [1.941, 3.921, 29.866], [1.957, 5.895, 31.169], [0.036, 5.89, 32.519], [3.883, 0.091, 28.581], [5.897, 0.019, 29.841], [5.896, 1.959, 31.216], [3.896, 1.937, 32.543], [3.897, 3.832, 28.557], [5.895, 3.898, 29.838], [5.876, 5.875, 31.19], [3.879, 5.888, 32.521]]}, "superlattice_after_relaxing": {"cell_A": [[7.836, 0.0, 0.0], [0.0, 7.836, 0.0], [0.0, 0.0, 33.263]], "symbols": ["Si", "Si", "Ge", "Ge", "Ge", "Si", "Si", "Ge", "Ge", "Ge", "Ge", "Ge", "Ge", "Si", "Ge", "Ge", "Si", "Ge", "Si", "Ge", "Ge", "Si", "Ge", "Si", "Si", "Ge", "Ge", "Si", "Ge", "Ge", "Si", "Si", "Si", "Si", "Ge", "Ge", "Ge", "Ge", "Ge", "Ge", "Si", "Ge", "Si", "Ge", "Si", "Ge", "Ge", "Si", "Si", "Si", "Si", "Si", "Si", "Si", "Si", "Si", "Si", "Si", "Si", "Si", "Si", "Si", "Si", "Si", "Si", "Si", "Si", "Si", "Si", "Si", "Sn", "Si", "Si", "Si", "Si", "Si", "Si", "Sn", "Si", "Sn", "Si", "Si", "Si", "Si", "Si", "Si", "Si", "Si", "Si", "Si", "Si", "Si", "Si", "Si", "Si", "Si"], "positions_A": [[0.01, 7.83, 0.65], [1.966, 7.832, 1.982], [1.961, 1.923, 3.408], [7.814, 1.948, 4.843], [7.834, 0.004, 6.323], [1.975, 0.025, 7.684], [1.995, 1.953, 9.044], [0.038, 1.923, 10.443], [7.817, 3.932, 0.641], [1.992, 3.927, 2.016], [1.994, 5.919, 3.428], [0.019, 5.888, 4.867], [0.029, 3.913, 6.29], [1.972, 3.891, 7.687], [1.989, 5.881, 9.047], [7.815, 5.913, 10.447], [3.907, 0.009, 0.625], [5.869, 0.021, 2.033], [5.873, 1.952, 3.447], [3.938, 1.944, 4.838], [3.918, 7.815, 6.284], [5.859, 7.808, 7.689], [5.842, 1.924, 9.075], [3.883, 1.949, 10.463], [3.934, 3.914, 0.616], [5.841, 3.899, 2.066], [5.844, 5.885, 3.484], [3.901, 5.892, 4.869], [3.887, 3.939, 6.251], [5.864, 3.948, 7.693], [5.845, 5.912, 9.079], [3.935, 5.886, 10.467], [0.03, 7.835, 11.871], [1.972, 7.824, 13.212], [1.97, 1.929, 14.618], [7.803, 1.957, 16.032], [7.835, 3.918, 11.84], [2.0, 3.929, 13.221], [1.995, 5.906, 14.653], [-0.006, 5.873, 16.063], [3.889, 0.002, 11.823], [5.865, 0.026, 13.214], [5.866, 1.956, 14.628], [3.951, 1.95, 16.05], [3.918, 3.915, 11.788], [5.835, 3.887, 13.228], [5.843, 5.875, 14.645], [3.926, 5.879, 16.072], [-0.022, 7.841, 17.433], [1.965, 7.839, 18.714], [1.978, 1.924, 20.085], [0.029, 1.931, 21.425], [0.031, 0.008, 22.82], [1.937, 0.018, 24.249], [1.949, 1.957, 25.667], [0.14, 1.95, 27.175], [-0.005, 3.906, 17.446], [1.968, 3.907, 18.764], [1.959, 5.903, 20.057], [0.055, 5.89, 21.45], [0.143, 3.896, 22.717], [1.93, 3.893, 24.238], [1.845, 5.875, 25.544], [0.039, 5.908, 27.058], [3.941, -0.025, 17.422], [5.872, -0.011, 18.804], [5.862, 1.957, 20.142], [3.892, 1.932, 21.492], [3.893, 7.81, 22.87], [5.905, 7.761, 24.141], [5.868, 1.851, 25.78], [3.764, 1.947, 27.185], [3.925, 3.936, 17.423], [5.87, 3.921, 18.794], [5.877, 5.87, 20.165], [3.862, 5.891, 21.455], [3.771, 3.928, 22.769], [5.899, 3.997, 24.139], [6.011, 6.002, 25.645], [3.9, 5.898, 27.053], [0.059, 7.825, 28.488], [1.941, 7.829, 29.922], [1.931, 1.97, 31.222], [-0.005, 1.938, 32.569], [0.026, 3.946, 28.45], [1.935, 3.934, 29.877], [1.96, 5.873, 31.239], [-0.021, 5.905, 32.532], [3.863, 0.091, 28.587], [5.895, 0.025, 29.813], [5.906, 1.954, 31.196], [3.923, 1.962, 32.528], [3.892, 3.835, 28.558], [5.9, 3.9, 29.826], [5.874, 5.889, 31.154], [3.937, 5.88, 32.549]]}, "notes_on_the_results": {"why_null": "Values of holes, small_cells_own_highest_level_above_the_valence_edge_eV and alignment_as_calculated that aren't known to be sound are left out."}, "run_times": ["r²SCAN+rVV10 relaxation of a strained layer in VASP, 2 runs (32 atoms): 1,490 to 1,641 s each on 16 vCPUs (AMD EPYC, Intel Xeon).", "r²SCAN and HSE06 levels of a strained layer in VASP, 2 runs (32 atoms): 703 to 2,499 s each on 16 vCPUs (AMD EPYC, Intel Xeon).", "r²SCAN levels of a strained layer, without and with spin–orbit coupling, in VASP, 2 runs (32 atoms): 215 to 800 s each on 16 vCPUs (AMD EPYC).", "r²SCAN relaxation of the superlattice in VASP (96 atoms): 493 s on 60 vCPUs (AMD EPYC)."]}